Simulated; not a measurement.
{"material": "A stack of MoS₂, WS₂ and WS₂, from the bottom, stacked as AbA BcB CbC", "series": ["A stack of MoS₂, WS₂ and WS₂, from the bottom: the stacking changes"], "method": "Plane-wave PAW DFT in VASP, with static nuclei and a dipole correction, for a free-standing stack. It's relaxed in r²SCAN+rVV10 at 380 eV and 12×12 k-points, and again in each of rev-vdW-DF2, optB86b-vdW and LDA, on that method's own lattice. The layers are strained to one lattice, at which their tensions cancel, so there is no moiré. HSE06-D3(BJ) gives single points on the r²SCAN+rVV10 structures, at 350 eV and 9×9 k-points. Levels are generalised Kohn–Sham ones, on the mesh and the lines of symmetry, or for HSE06 on its mesh and at the main method's edges and valleys. Spin–orbit coupling is left out unless it's named, and starts with spin were tried in r²SCAN+rVV10. Each layer's type of structure is assumed, and it may never have been made in that form. The stacking is chosen, and keeps its threefold symmetry. It needn't be the lowest. The FFT grids are set by hand, so that compared runs share them, and VASP warns wherever one is under its accurate size.", "definitions": "A stacking's letters are its planes' sites from the bottom, with capitals for the anions and a space between layers. Two layers are parallel if the sites run the same way from the first plane of each to its second. The binding energy is against the layers alone on the same lattice, per area of one interface, and a spacing is between the facing planes of atoms. The potential's step is the electrostatic potential in the vacuum above less that below, and so is positive where the dipole points up. An electron's vacuum level is that much higher below than above. The polarisation is the dipole per area, which is ε₀ times the step. The moved electrons are those that cross the middle of a gap as the layers are put together.", "known_errors": ["Against measurements, r²SCAN+rVV10's mean absolute error, as a share of their mean, is 16% for the steps of BN's and four dichalcogenides' parallel stacks of 2 to 6 layers (chiefly Wang et al., arXiv:2108.07659, and Cao et al., arXiv:2407.20303; 14 values, mostly too low; 18% in changes between like cases, with 13 of 16 the right way; mark met); 0.3% for hexagonal layers' lattice constants, against their bulk crystals' (11 values, mostly too high; 2.2% in changes between like cases, with 53 of 53 the right way; mark met); 1.6% for the distances between layers' middles, against their bulk crystals' (13 values, mostly too high; 3.4% in changes between like cases, with 67 of 67 the right way; mark met). The marks are our own, and were set beforehand.", "r²SCAN+rVV10's steps are 10% off measured ones in bilayers and 20% in thicker stacks, for BN and dichalcogenides. It puts MoS₂'s above those of WS₂, MoSe₂ and WSe₂, where the one study of all four puts it lowest.", "The LDA has no long-range dispersion. Its binding energies in an early sample of bilayers differ from r²SCAN+rVV10's by 34% (144 cases, mostly below, and 50% at worst).", "Band edges and gaps weren't checked against measurements. These methods' gaps, HSE06's included, are usually under a free layer's quasiparticle gap."], "layers": [{"layer": "MoS₂", "structure": "trigonal prismatic (H)", "r²SCAN+rVV10": {"own_lattice_constant_A": 3.171, "strain_percent": 0.05, "size_of_its_own_step_V": 0.0}}, {"layer": "WS₂", "structure": "trigonal prismatic (H)", "r²SCAN+rVV10": {"own_lattice_constant_A": 3.173, "strain_percent": -0.02, "size_of_its_own_step_V": 0.0}}], "each_layer_against_the_one_below": ["parallel", "antiparallel"], "lattice_constant_A": {"r²SCAN+rVV10": 3.173, "rev-vdW-DF2": 3.168, "optB86b-vdW": 3.166, "LDA": 3.127}, "binding_energy_meV_per_A2": {"r²SCAN+rVV10": 22.14, "LDA": 12.49}, "spacings_from_the_bottom_A": {"r²SCAN+rVV10": [3.116, 3.134], "rev-vdW-DF2": [3.036, 3.058], "optB86b-vdW": [3.056, 3.076], "LDA": [2.918, 2.946]}, "potential's_step_mV": {"r²SCAN+rVV10": -22.6, "rev-vdW-DF2": -25.6, "optB86b-vdW": -22.8, "LDA": -39.9, "HSE06-D3(BJ)": -25.5}, "methods_agree_on_its_sign": "yes", "polarisation_pC_per_m": {"r²SCAN+rVV10": -0.2, "rev-vdW-DF2": -0.227, "optB86b-vdW": -0.202, "LDA": -0.353, "HSE06-D3(BJ)": -0.226}, "electrons_moved_up_across_each_gap_1e12_per_cm2": {"r²SCAN+rVV10": [0.69, 0.04]}, "gap_eV": {"r²SCAN+rVV10": 1.021, "rev-vdW-DF2": 1.007, "rev-vdW-DF2 with spin–orbit coupling": 0.995, "optB86b-vdW": 1.035, "LDA": 0.989, "HSE06": 1.396}, "valence_and_conduction_edges_against_the_vacuum_above_eV": {"r²SCAN+rVV10": [-5.434, -4.413], "rev-vdW-DF2": [-5.464, -4.457], "rev-vdW-DF2 with spin–orbit coupling": [-5.457, -4.463], "optB86b-vdW": [-5.435, -4.4], "LDA": [-5.387, -4.398], "HSE06": [-5.645, -4.249]}, "their_places": {"r²SCAN+rVV10": ["Γ, with 13%, 61% and 26% on the layers from the bottom", "K, with 100%, 0% and 0% on the layers from the bottom"], "rev-vdW-DF2 with spin–orbit coupling": ["Γ, with 14%, 61% and 25% on the layers from the bottom", "K, with 100%, 0% and 0% on the layers from the bottom"], "HSE06": ["Γ, with 12%, 61% and 27% on the layers from the bottom", "K, with 100%, 0% and 0% on the layers from the bottom"]}, "r²SCAN+rVV10_structure": {"cell_A": [[2.7476, -1.5863, 0.0], [2.7476, 1.5863, 0.0], [0.0, 0.0, 30.0]], "fractional_positions": {"S": "0.0000 0.0000 0.2397; 0.0000 0.0000 0.3435; 0.3333 0.3333 0.4474; 0.3333 0.3333 0.5517; 0.6667 0.6667 0.6562; 0.6667 0.6667 0.7606", "Mo": "0.3333 0.3333 0.2916", "W": "0.6667 0.6667 0.4995; 0.3333 0.3333 0.7084"}}, "run_times": ["r²SCAN+rVV10 relaxation in VASP, 8 runs (3 atoms): 62 to 117 s each on 8 vCPUs (AMD EPYC, Intel Xeon).", "r²SCAN+rVV10 relaxation in VASP, 5 runs (3 to 9 atoms): 91 to 596 s each on 16 vCPUs (AMD EPYC).", "r²SCAN+rVV10 single point and bands in VASP (9 atoms): 429 s on 16 vCPUs (AMD EPYC).", "rev-vdW-DF2 relaxation in VASP, 11 runs (3 to 9 atoms): 29 to 263 s each on 8 vCPUs (AMD EPYC, Intel Xeon).", "rev-vdW-DF2 single point and bands in VASP (9 atoms): 180 s on 16 vCPUs (AMD EPYC).", "rev-vdW-DF2 single point and bands with spin–orbit coupling in VASP (9 atoms): 595 s on 32 vCPUs (AMD EPYC).", "optB86b-vdW relaxation in VASP, 11 runs (3 to 9 atoms): 37 to 263 s each on 8 vCPUs (AMD EPYC, Intel Xeon).", "optB86b-vdW single point and bands in VASP (9 atoms): 187 s on 16 vCPUs (AMD EPYC).", "LDA relaxation in VASP, 11 runs (3 to 9 atoms): 23 to 340 s each on 8 vCPUs (AMD EPYC).", "LDA single point and bands in VASP (9 atoms): 177 s on 16 vCPUs (AMD EPYC).", "r²SCAN+rVV10 single points with spin in VASP (9 atoms): 550 s on 16 vCPUs (AMD EPYC).", "r²SCAN+rVV10 single points of the layers, together and alone, in VASP (9 atoms): 253 s on 16 vCPUs (AMD EPYC).", "HSE06-D3(BJ) single point in VASP (9 atoms): 3,583 s on 32 vCPUs (AMD EPYC)."]}